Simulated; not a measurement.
{"formula": "Sr4N2BrCl", "space_group": "R-3m", "property": "refractive index and optical absorption", "method": {"name": "r²SCAN by independent particles, moved to HSE06's gap, without excitons, local fields, phonons or spin–orbit coupling", "program": "dft", "known_error": "In our tests on 54 crystals with direct gaps over 1.2 eV, it missed the refractive index measured below the gap by 3% on average, while Abbe numbers were about a quarter too high, and absorption near the edge was often only half the measured."}, "notes": ["The onsets share the error of HSE06's gap. In our tests on 150 semiconductors to which it gave 1 to 4 eV, HSE06 missed the measured gap by 0.3 eV on average, and was up to about 1 eV too narrow in ionic ones.", "Coordinates of k are in the reciprocal axes of the conventional cell.", "The remaining notes are on the crystal's structure and ground state.", "The gap in r²SCAN is typically 20 to 30% too narrow, by our tests."], "caution": "The crystal's structure or ground state is in some doubt; see the notes after the results.", "structure": {"cell": {"a": 3.911, "c": 43.086}, "sites": [["Sr", "6c", 0, 0, 0.1163], ["Sr", "6c", 0, 0, 0.3876], ["N", "6c", 0, 0, 0.248], ["Br", "3a", 0, 0, 0], ["Cl", "3b", 0, 0, 0.5]], "relaxed_in": "r²SCAN", "starting_structure": "a calculated one from the Materials Project"}, "values": {"refractive_index_at_long_wavelengths": 2.07, "electronic_permittivity": 4.3, "refractive_index_at_589_nm": 2.18, "refractive_index_at_589_nm_by_polarisation": {"across c": 2.18, "along c": 2.19}, "birefringence_at_long_wavelengths": 0.015, "birefringence_at_589_nm": 0.014, "abbe_number": 12, "onset_of_direct_absorption_at_1_per_μm_eV": 2.95, "onset_above_band_gap_eV": 0.02, "onset_of_direct_absorption_at_10_per_μm_eV": 3.67, "direct_absorption_at_589_nm_per_μm": 0, "efficiency_of_an_ideal_solar_cell_0.5_μm_thick_by_direct_absorption_percent": 5.1}, "ground_state": {"method": "r²SCAN", "program": "dft", "energy_above_hull_meV_per_atom": 0, "magnetic_order": "none"}, "notes_on_the_results": {"notes": ["Every transition is moved up by 0.69 eV, which makes the least direct gap 2.93 eV, as in HSE06. That is also its band gap.", "The transition across r²SCAN's least direct gap, at the zone-boundary point k = (0, 0.5, 1), is weak: its Kane energy 2|p|²/m is 0.51 eV, as a mean over polarisations (0.54 across c and 0.46 along c). That is summed over the 2 transitions within about 0.03 eV of the lowest. The first transition at that point whose mean Kane energy is 1 eV or more lies 0.78 eV higher.", "The polarisations' onsets lie close together: their spread, from where one reaches 1 per μm to where all do, is 0.01 eV.", "Up to 10 eV, the mean ε₂, smoothed by 0.1 eV, has peaks of 4.6 at 4.9 eV, 3.6 at 6.4 eV, 4.0 at 8.5 eV and 5.2 at 9.7 eV.", "Sunlight (AM1.5G) offers 2.2 mA/cm² above the band gap of 2.93 eV, of which a film 500 nm thick on a mirror, with no reflection at its front, absorbs 2.1. With only the radiative loss of a perfect absorber with that gap, a film's efficiency would be 5.1%.", "The remaining notes are on the crystal's structure and ground state.", "Learned potentials relaxed some other structures of this formula and put them higher, and DFT didn't calculate them, so one may still be lower."]}, "run_times": {"this_property": ["HSE06 single point with band energies (8 atoms, 64 k-points, bands at 2 k-points): 14 s on 16 vCPUs (AMD EPYC).", "r²SCAN single point with independent-particle optics (8 atoms, 98 k-points, 88 bands, k·p interpolation between the k-points): 38 s on 4 vCPUs (AMD EPYC).", "r²SCAN single point with independent-particle optics (8 atoms, 98 k-points, 1 k-point for the optics, 35 empty bands): 11 s on 4 vCPUs (AMD EPYC).", "Together these used 7.0 vCPU-minutes."]}}